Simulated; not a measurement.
{"formula": "Ge2SiAs3", "space_group": "C2/m", "property": "orbital make-up of the electronic states", "method": {"name": "r²SCAN+rVV10, with Löwdin's projections of the states", "program": "our DFT code", "known_error": "In our tests on 61 crystals, our DFT code and VASP agreed within 0.05 eV on a centre and 1 point on a share nine times in ten, but another choice of orbitals often changes a share by 10 to 60% of itself, and typically moves a centre by 0.1 eV, or by 0.3 for an early metal's d and 0.7 for a metal's p."}, "notes": ["Our DFT code projects the states on free atoms' orbitals, made orthogonal by Löwdin's method, and our own script averages over energy, so counts and shares are approximate.", "A shell's centre is the mean energy of the middle 80% of its filled states, over all its element's atoms, and its marks are the means around their 10% and 90% points. Its count includes its share of the bonds, so a formally empty shell has one too.", "Energies are from the valence-band top, and states are counted down to −17 eV. A shell may have gaps between its marks, so its centre is a mean and needn't be a level. Weight in a distant band can pull a mark far out, and the centre too.", "The shares of the highest filled and the lowest empty state are means over any states that are degenerate with them. Those within 0.3 eV can differ, since a flatter band nearby can outweigh that state.", "The rest of the states lies in shells that aren't named, such as most elements' outer s, or in no orbital, as between the atoms."], "caution": "The crystal's structure or ground state is in some doubt; see the notes after the results.", "structure": {"cell": {"a": 16.044, "b": 3.742, "c": 9.652, "beta": 104.11}, "sites": [["Ge", "4i", 0.0673, 0, 0.0931], ["Ge", "4i", 0.3684, 0, 0.5804], ["Si", "4i", 0.2604, 0, 0.7124], ["As", "4i", 0.0345, 0, 0.3311], ["As", "4i", 0.3354, 0, 0.319], ["As", "4i", 0.3435, 0, 0.9516]], "relaxed_in": "r²SCAN+rVV10", "starting_structure": "a calculated one from the Open Quantum Materials Database"}, "values": {"filled_shells": {"Ge 4s": {"electrons_per_atom": 1.3, "centre_eV": -9.32, "lower_mark_eV": -13.2, "upper_mark_eV": -5.1}, "Ge 4p": {"electrons_per_atom": 2.5, "centre_eV": null, "lower_mark_eV": null, "upper_mark_eV": -1.6}, "Si 3p": {"electrons_per_atom": 2.5, "centre_eV": null, "lower_mark_eV": null, "upper_mark_eV": -1.7}, "As 4s": {"electrons_per_atom": 1.7, "centre_eV": -10.69, "lower_mark_eV": -13.2, "upper_mark_eV": -4.1}, "As 4p": {"electrons_per_atom": 3.4, "centre_eV": -3.33, "lower_mark_eV": -7.7, "upper_mark_eV": -1.4}}, "shares_within_0.3_eV_of_the_valence_band_top_percent": {"As 4p": 58, "Si 3p": 15, "Ge 4p": 13, "As 4s": 9, "Ge 4s": 3, "the rest": 3}, "shares_within_0.3_eV_of_the_conduction_band_bottom_percent": {"As 4p": 39, "Ge 4s": 24, "Ge 4p": 16, "As 4s": 6, "Si 3p": 5, "the rest": 9}, "shares_of_the_highest_filled_state_percent": {"As 4p": 60, "Si 3p": 12, "Ge 4p": 11, "As 4s": 8, "Ge 4s": 5, "the rest": 3}, "shares_of_the_lowest_empty_state_percent": {"As 4p": 38, "Ge 4s": 27, "Ge 4p": 16, "As 4s": 5, "Si 3p": 2, "the rest": 12}}, "ground_state": {"method": "r²SCAN+rVV10", "program": "our DFT code", "energy_above_hull_meV_per_atom": 2, "magnetic_order": "none"}, "notes_on_the_results": {"notes": ["Part of Ge 4p lies far down, among the s bands, which pull its lower mark down to −11.4 eV, and can pull its centre too, which comes out at −4.44 eV, so neither is given as a value.", "Part of Si 3p lies far down, among the s bands, which pull its lower mark down to −11.7 eV, and can pull its centre too, which comes out at −4.80 eV, so neither is given as a value.", "The remaining notes are on the crystal's structure and ground state.", "At its size, the gap in r²SCAN+rVV10 is typically 20 to 40% too narrow, by our tests, and can be under half the real one."]}, "run_times": {"this_property": ["Our DFT code, r²SCAN+rVV10 single point with density of states (12 atoms, 192 k-points, 1,350-point k-mesh for the density of states): 54 s on 16 vCPUs (AMD EPYC)."]}}